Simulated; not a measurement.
{"formula": "C10H8CuN2O6V2", "space_group": "P-1", "property": "band gap and magnetic moments under pressure", "method": {"name": "r²SCAN+rVV10, from cells of slightly less and more volume with the shape and atoms relaxed, at 0 K", "program": "dft", "known_error": "In our tests of r²SCAN on nine mostly stiff crystals without moments, the gap's dE/d ln V was on average 1.0 eV from the measured one and its dE/dP 7 meV per GPa, though a soft crystal's error per GPa can be many times that, and those tests say nothing of a magnet's slopes."}, "notes": ["Its molecules, chains or layers are only weakly bound to one another, so the modulus, and any slope per GPa, is rough.", "The remaining notes are on the crystal's structure and ground state.", "r²SCAN binds monovalent Cu in oxides too weakly against divalent Cu and the metal, by about 0.1 eV for each Cu atom in our test against measurement. So it makes Cu₂O unstable against CuO and Cu, though the real one is stable.", "Without a U, the gap in r²SCAN+rVV10 of a compound with moments on an open d shell can be several times too narrow.", "r²SCAN+rVV10 can choose the wrong magnetic order, or give one to a crystal that really has none."], "caution": "Some of these results are doubtful; see the notes after them.", "structure": {"cell": {"a": 7.877, "b": 8.06, "c": 10.194, "alpha": 72.03, "beta": 85.17, "gamma": 76.37}, "sites": [["N", "2i", 0.0969, 0.2638, 0.0739], ["N", "2i", 0.12, 0.9119, 0.77], ["H", "2i", 0.0917, 0.4168, 0.6765], ["H", "2i", 0.1279, 0.7468, 0.1887], ["H", "2i", 0.1834, 0.0488, 0.5723], ["H", "2i", 0.317, 0.4794, 0.8059], ["H", "2i", 0.3109, 0.3746, 0.0616], ["H", "2i", 0.3398, 0.8202, 0.061], ["H", "2i", 0.4596, 0.0976, 0.6426], ["H", "2i", 0.459, 0.0218, 0.1111], ["Cu", "2i", 0.0795, 0.1624, 0.2794], ["V", "2i", 0.2344, 0.7316, 0.4709], ["V", "2i", 0.372, 0.3861, 0.3484], ["C", "2i", 0.0276, 0.766, 0.994], ["C", "2i", 0.0307, 0.7153, 0.137], ["C", "2i", 0.0931, 0.3746, 0.7883], ["C", "2i", 0.1566, 0.8542, 0.9054], ["C", "2i", 0.2173, 0.4099, 0.8588], ["C", "2i", 0.2163, 0.3505, 0.0021], ["C", "2i", 0.2237, 0.0006, 0.6789], ["C", "2i", 0.3082, 0.8762, 0.9526], ["C", "2i", 0.3753, 0.0294, 0.7189], ["C", "2i", 0.4192, 0.963, 0.8572], ["O", "2i", 0.0573, 0.7854, 0.5622], ["O", "2i", 0.2295, 0.89, 0.3227], ["O", "2i", 0.2358, 0.5239, 0.4421], ["O", "2i", 0.2701, 0.2328, 0.3334], ["O", "2i", 0.4117, 0.51, 0.1965], ["O", "2i", 0.4269, 0.7117, 0.5595]], "relaxed_in": "r²SCAN+rVV10", "starting_structure": "a measured one from the Crystallography Open Database"}, "values": {"gap_slope_with_pressure_meV_per_GPa": 11.0, "gap_slope_with_log_volume_eV": -0.26, "least_direct_gap_slope_with_log_volume_eV": -0.24, "log_moment_slope_with_log_volume": null, "hydrostatic_bulk_modulus_GPa": 24.0}, "ground_state": {"method": "r²SCAN+rVV10", "program": "dft", "energy_above_hull_meV_per_atom": 198, "band_gap_eV": 1.5, "magnetic_order": "ferromagnetic", "kind_of_order_is_decided_in_this_method": false}, "notes_on_the_results": {"notes": ["With 2% less and more volume (steps of 0.02 in ln V), and the shape and atoms relaxed, in the same magnetic order, the pressure changes by +0.52 and −0.44 GPa, which is a bulk modulus of 24.0 GPa. Each 1% of volume changes a by 0.18%, b by 0.32% and c by 0.42%, and the angles too.", "The r²SCAN+rVV10 gap changes by +5 meV when squeezed and by −6 meV when stretched, so dE/d ln V is −0.26 eV and dE/dP is 11.0 meV per GPa.", "The least direct gap changes by +4 meV when squeezed and by −5 meV when stretched, so its dE/d ln V is −0.24 eV and its dE/dP is 9.9 meV per GPa.", "The moments are too weak for a slope, at 0.041 μB per atom. From the squeezed cell to the stretched one, the integral of the spin density's size is 0.041, 0.041 and 0.041 μB per atom.", "A slope of under 1 eV in the volume is within the method's error, so even its sign is unsure.", "The remaining notes are on the crystal's structure and ground state.", "Its volume ends 8% smaller than in the measured structure from which it began. The calculation leaves out thermal and zero-point expansion.", "The magnetic order is undecided, since the lowest states are too close to rank with confidence.", "The gap depends on the order: in r²SCAN+rVV10 and on the same k-points, another state, with opposed spins and no net moment, has a gap that is 0.16 eV wider."]}, "run_times": {"this_property": ["r²SCAN+rVV10 relaxation in a fixed cell, 11 runs (58 atoms, 75 k-points, spin-polarised): from 58 s (1 step) to 6.4 min (7 steps) on 16 vCPUs, summing to 31 min.", "r²SCAN+rVV10 single point with band energies, 3 runs (58 atoms, 75 k-points, spin-polarised): from 56 s to 62 s (both of those: bands at 39 k-points) on 16 vCPUs (AMD EPYC), summing to 3.0 min.", "Together these used 9.1 vCPU-hours."]}}